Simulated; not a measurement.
{"series": "Reductive elimination of H–NiPr2 from MH3(NiPr2), in the gas", "what_changes": "the central atom, M", "about": "These values are gathered from the members' own records, and the series may have further members that aren't given here. A pair of members is compared in the methods that have both. The methods disagree on it if two put it in opposite orders, each by more than any stated margin, and it's otherwise too close to tell if one is within that margin. Signs are counted likewise. A percentage is null where the mean size is within the margin. Agreement between methods doesn't show that they're right.", "quantities": [{"quantity": "the reaction's enthalpy at 298 K, in kJ/mol", "methods_and_checks": ["Single points, in Gaussian bases, on PBE0-D3(BJ) structures, with shared vibrational and spin–orbit terms. CCSD(T) is in a triple-zeta basis, with MP2's correction to quadruple zeta. A member may never have been made. The check that follows covers only the members that are marked as within it. On 16 measured enthalpies of reductive elimination (of H2, CH4, SiH4 or a halogen, mostly from groups 13 and 14), ωB97M-V is off by a mean of 11 kJ/mol (3.7%), and passes the marks that were set beforehand."], "members": [{"member": "SiH3(NiPr2)", "ωB97M-V": 259.4, "PBE0-D3(BJ)": 270.8, "r²SCAN-D4": 278.6, "ωB97M(2)": 263.5, "CCSD(T)": 261.0}, {"member": "GeH3(NiPr2)", "ωB97M-V": 129.4, "PBE0-D3(BJ)": 140.9, "r²SCAN-D4": 148.0, "ωB97M(2)": 141.7, "CCSD(T)": 138.1}, {"member": "SnH3(NiPr2)", "ωB97M-V": 58.0, "PBE0-D3(BJ)": 59.2, "r²SCAN-D4": 63.3, "ωB97M(2)": 62.4, "CCSD(T)": 56.9}], "agreement": {"margin": 4.0, "all methods": {"on_each_member's_sign": {"agree": 3, "disagree": 0}, "on_each_pair's_order": {"agree": 3, "disagree": 0}}, "PBE0-D3(BJ) against ωB97M-V": {"on_each_member's_sign": {"agree": 3, "disagree": 0}, "on_each_pair's_order": {"agree": 3, "disagree": 0}, "mean_difference": 8.03, "mean_absolute_difference_as_percent_of_the_mean_size": 5.4, "mean_absolute_difference_in_changes_between_members_as_percent_of_their_mean_size": 5.1}, "r²SCAN-D4 against ωB97M-V": {"on_each_member's_sign": {"agree": 3, "disagree": 0}, "on_each_pair's_order": {"agree": 3, "disagree": 0}, "mean_difference": 14.4, "mean_absolute_difference_as_percent_of_the_mean_size": 9.6, "mean_absolute_difference_in_changes_between_members_as_percent_of_their_mean_size": 6.9}, "ωB97M(2) against ωB97M-V": {"on_each_member's_sign": {"agree": 3, "disagree": 0}, "on_each_pair's_order": {"agree": 3, "disagree": 0}, "mean_difference": 6.93, "mean_absolute_difference_as_percent_of_the_mean_size": 4.7, "mean_absolute_difference_in_changes_between_members_as_percent_of_their_mean_size": 4.1}, "CCSD(T) against ωB97M-V": {"on_each_member's_sign": {"agree": 3, "disagree": 0}, "on_each_pair's_order": {"agree": 3, "disagree": 0}, "mean_difference": 3.07, "mean_absolute_difference_as_percent_of_the_mean_size": 2.6, "mean_absolute_difference_in_changes_between_members_as_percent_of_their_mean_size": 4.9}}}, {"quantity": "the saddle point's enthalpy over the separate reactants at 298 K, in kJ/mol", "methods_and_checks": ["Single points, in Gaussian bases, on PBE0-D3(BJ) structures, with shared vibrational and spin–orbit terms. CCSD(T) is in a triple-zeta basis, with MP2's correction to quadruple zeta. A member may never have been made. The check that follows covers only the members that are marked as within it. A check on 9 measured activation energies (of β-hydride elimination from alkyls of B, Al and Ga, and of the decay of SiH4, Si2H6 and GeH4) missed its marks, as only 5 gave a saddle in PBE0. With ωB97M-V added for such saddles, 9 of the same cases give one, and ωB97M-V is off by a mean of 10 kJ/mol (6.3%), and most on Si2H6, whose saddle lies under its products. Its changes between like molecules are 83% off, and too few are clear for a verdict."], "members": [{"member": "SiH3(NiPr2)", "ωB97M-V": 273.6, "PBE0-D3(BJ)": 257.9, "r²SCAN-D4": 252.7, "ωB97M(2)": 274.6, "CCSD(T)": 271.2}, {"member": "GeH3(NiPr2)", "ωB97M-V": 214.2, "PBE0-D3(BJ)": 200.7, "r²SCAN-D4": 191.3, "ωB97M(2)": 214.5, "CCSD(T)": 208.9}, {"member": "SnH3(NiPr2)", "ωB97M-V": 188.2, "PBE0-D3(BJ)": 170.2, "r²SCAN-D4": 158.2, "ωB97M(2)": 183.6, "CCSD(T)": 175.6}], "agreement": {"margin": 4.0, "all methods": {"on_each_member's_sign": {"agree": 3, "disagree": 0}, "on_each_pair's_order": {"agree": 3, "disagree": 0}}, "PBE0-D3(BJ) against ωB97M-V": {"on_each_member's_sign": {"agree": 3, "disagree": 0}, "on_each_pair's_order": {"agree": 3, "disagree": 0}, "mean_difference": -15.7, "mean_absolute_difference_as_percent_of_the_mean_size": 7.0, "mean_absolute_difference_in_changes_between_members_as_percent_of_their_mean_size": 5.3}, "r²SCAN-D4 against ωB97M-V": {"on_each_member's_sign": {"agree": 3, "disagree": 0}, "on_each_pair's_order": {"agree": 3, "disagree": 0}, "mean_difference": -24.6, "mean_absolute_difference_as_percent_of_the_mean_size": 10.9, "mean_absolute_difference_in_changes_between_members_as_percent_of_their_mean_size": 10.7}, "ωB97M(2) against ωB97M-V": {"on_each_member's_sign": {"agree": 3, "disagree": 0}, "on_each_pair's_order": {"agree": 3, "disagree": 0}, "mean_difference": -1.1, "mean_absolute_difference_as_percent_of_the_mean_size": 0.9, "mean_absolute_difference_in_changes_between_members_as_percent_of_their_mean_size": 6.6}, "CCSD(T) against ωB97M-V": {"on_each_member's_sign": {"agree": 3, "disagree": 0}, "on_each_pair's_order": {"agree": 3, "disagree": 0}, "mean_difference": -6.77, "mean_absolute_difference_as_percent_of_the_mean_size": 3.0, "mean_absolute_difference_in_changes_between_members_as_percent_of_their_mean_size": 11.9}}}]}